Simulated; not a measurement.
{"series": "Core levels of the products of the adsorption of oxidants on Si(100)-(2×1), with one H on each dimer atom", "what_changes": "the oxidant", "about": "These values are gathered from the members' own records, and the series may have further members that aren't given here. A pair of members is compared in the methods that have both. The methods disagree on it if two put it in opposite orders, each by more than any stated margin, and it's otherwise too close to tell if one is within that margin. Signs are counted likewise. A percentage is null where the mean size is within the margin. Agreement between methods doesn't show that they're right.", "quantities": [{"quantity": "O 1s binding energy from the clean face's vacuum level, in eV", "methods_and_checks": ["Plane-wave PAW DFT in VASP 6.6.1, as the difference of total energies with and without a core hole, corrected on a surface for the hole's periodic images. Each functional takes the same structure, which r²SCAN+rVV10 in our DFT code relaxed, mostly from a learned potential's proposal. Each element's binding energies are tied to one measured line, so the functionals' agreement on their size shows little, and it's their changes between members that test them. The runs have a frozen core, and on our test molecules r²SCAN's 2p shifts of Al, Si, P and S were on average 6 to 7% larger than all-electron PySCF's, by up to 0.6 eV, and some metals' were off by as large a share or more. A small shift whose initial- and final-state parts nearly cancel can be off by a larger one. A member with unlike atoms of an element gives the sort that its note names. Unless the quantity names an element, that atom can be of another element from one member to the next, as the one that binds comes first. Outside metals each face has its own zero, its vacuum level, so a change of binding energy between faces includes that of their potentials, and spectra wouldn't show it as it stands. Members can differ in their site and coverage, and their own records have the known errors."], "members": [{"member": "H2O2", "note": "1s of O, bonded to 2 Si of the surface", "r²SCAN": 536.19, "HSE06": 536.1, "PBEsol": 536.23}, {"member": "N2O", "note": "1s of O, bonded to 2 Si of the surface", "r²SCAN": 535.99, "HSE06": 535.9, "PBEsol": 536.03}, {"member": "CO2", "note": "1s of O in CO2, bonded to C, and to Si of the surface", "r²SCAN": 536.79, "HSE06": 536.71, "PBEsol": 536.83}], "agreement": {"margin": 0.1, "all methods": {"on_each_member's_sign": {"agree": 3, "disagree": 0}, "on_each_pair's_order": {"agree": 3, "disagree": 0}}, "HSE06 against r²SCAN": {"on_each_member's_sign": {"agree": 3, "disagree": 0}, "on_each_pair's_order": {"agree": 3, "disagree": 0}, "mean_difference": -0.0867, "mean_absolute_difference_as_percent_of_the_mean_size": 0.0, "mean_absolute_difference_in_changes_between_members_as_percent_of_their_mean_size": 1.3}, "PBEsol against r²SCAN": {"on_each_member's_sign": {"agree": 3, "disagree": 0}, "on_each_pair's_order": {"agree": 3, "disagree": 0}, "mean_difference": 0.04, "mean_absolute_difference_as_percent_of_the_mean_size": 0.0, "mean_absolute_difference_in_changes_between_members_as_percent_of_their_mean_size": 0.0}}}, {"quantity": "shift of the named atom's line from the free molecule's, in eV", "methods_and_checks": ["Plane-wave PAW DFT in VASP 6.6.1, as the difference of total energies with and without a core hole, corrected on a surface for the hole's periodic images. Each functional takes the same structure, which r²SCAN+rVV10 in our DFT code relaxed, mostly from a learned potential's proposal. Each element's binding energies are tied to one measured line, so the functionals' agreement on their size shows little, and it's their changes between members that test them. The runs have a frozen core, and on our test molecules r²SCAN's 2p shifts of Al, Si, P and S were on average 6 to 7% larger than all-electron PySCF's, by up to 0.6 eV, and some metals' were off by as large a share or more. A small shift whose initial- and final-state parts nearly cancel can be off by a larger one. A member with unlike atoms of an element gives the sort that its note names. Unless the quantity names an element, that atom can be of another element from one member to the next, as the one that binds comes first. Outside metals each face has its own zero, its vacuum level, so a change of binding energy between faces includes that of their potentials, and spectra wouldn't show it as it stands. Members can differ in their site and coverage, and their own records have the known errors."], "members": [{"member": "H2O2", "note": "1s of O, bonded to 2 Si of the surface; counted from free H2O2's O bonded to H and O", "r²SCAN": -4.69, "HSE06": -4.79, "PBEsol": -4.74}, {"member": "N2O", "note": "1s of O, bonded to 2 Si of the surface; counted from free N2O's O bonded to N", "r²SCAN": -5.81, "HSE06": -5.78, "PBEsol": -5.79}, {"member": "CO2", "note": "1s of O in CO2, bonded to C, and to Si of the surface; counted from free CO2's O bonded to C", "r²SCAN": -4.66, "HSE06": -4.71, "PBEsol": -4.6}], "agreement": {"margin": 0.1, "all methods": {"on_each_member's_sign": {"agree": 3, "disagree": 0}, "on_each_pair's_order": {"agree": 2, "disagree": 0, "too_close_to_tell": 1}}, "HSE06 against r²SCAN": {"on_each_member's_sign": {"agree": 3, "disagree": 0}, "on_each_pair's_order": {"agree": 2, "disagree": 0, "too_close_to_tell": 1}, "mean_difference": -0.04, "mean_absolute_difference_as_percent_of_the_mean_size": 1.2, "mean_absolute_difference_in_changes_between_members_as_percent_of_their_mean_size": 11.3}, "PBEsol against r²SCAN": {"on_each_member's_sign": {"agree": 3, "disagree": 0}, "on_each_pair's_order": {"agree": 2, "disagree": 0, "too_close_to_tell": 1}, "mean_difference": 0.01, "mean_absolute_difference_as_percent_of_the_mean_size": 0.9, "mean_absolute_difference_in_changes_between_members_as_percent_of_their_mean_size": 9.6}}}, {"quantity": "shift from the substrate's own line, of a surface atom that the species has changed, in eV", "methods_and_checks": ["Plane-wave PAW DFT in VASP 6.6.1, as the difference of total energies with and without a core hole, corrected on a surface for the hole's periodic images. Each functional takes the same structure, which r²SCAN+rVV10 in our DFT code relaxed, mostly from a learned potential's proposal. Each element's binding energies are tied to one measured line, so the functionals' agreement on their size shows little, and it's their changes between members that test them. The runs have a frozen core, and on our test molecules r²SCAN's 2p shifts of Al, Si, P and S were on average 6 to 7% larger than all-electron PySCF's, by up to 0.6 eV, and some metals' were off by as large a share or more. A small shift whose initial- and final-state parts nearly cancel can be off by a larger one. A member with unlike atoms of an element gives the sort that its note names. Unless the quantity names an element, that atom can be of another element from one member to the next, as the one that binds comes first. Outside metals each face has its own zero, its vacuum level, so a change of binding energy between faces includes that of their potentials, and spectra wouldn't show it as it stands. Members can differ in their site and coverage, and their own records have the known errors."], "members": [{"member": "H2O2", "note": "2p3/2 of surface Si bonded to H and 2 Si, and to O of the species", "r²SCAN": 1.25, "HSE06": 1.22, "PBEsol": 1.1}, {"member": "N2O", "note": "2p3/2 of surface Si bonded to H and 2 Si, and to O of the species", "r²SCAN": 1.19, "HSE06": 1.16, "PBEsol": 1.04}, {"member": "CO2", "note": "2p3/2 of surface Si bonded to H and 2 Si, and to O of the species", "r²SCAN": 1.28, "HSE06": 1.26, "PBEsol": 1.12}], "agreement": {"margin": 0.1, "all methods": {"on_each_member's_sign": {"agree": 3, "disagree": 0}, "on_each_pair's_order": {"agree": 0, "disagree": 0, "too_close_to_tell": 3}}, "HSE06 against r²SCAN": {"on_each_member's_sign": {"agree": 3, "disagree": 0}, "on_each_pair's_order": {"agree": 0, "disagree": 0, "too_close_to_tell": 3}, "mean_difference": -0.0267, "mean_absolute_difference_as_percent_of_the_mean_size": 2.2, "mean_absolute_difference_in_changes_between_members_as_percent_of_their_mean_size": null}, "PBEsol against r²SCAN": {"on_each_member's_sign": {"agree": 3, "disagree": 0}, "on_each_pair's_order": {"agree": 0, "disagree": 0, "too_close_to_tell": 3}, "mean_difference": -0.153, "mean_absolute_difference_as_percent_of_the_mean_size": 12.4, "mean_absolute_difference_in_changes_between_members_as_percent_of_their_mean_size": null}}}]}